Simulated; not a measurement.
{"formula": "CsLiN2H4S2O6", "space_group": "P-1", "property": "effective masses", "method": {"name": "r²SCAN without spin–orbit coupling or phonons, as the bare bands' conductivity masses, averaged over each edge's carriers at 300 K", "program": "The DFT code and BoltzTraP2 26.3.1", "known_error": "We have no test on bands as narrow as its holes', whose masses depend strongly on the functional, and whose real carriers often hop as small polarons, while in our tests the electrons' masses of 12 semiconductors were 8% off HSE06's."}, "notes": ["A carrier's mass is the harmonic mean over directions.", "The distance to the next band is the least at one k-point, among the states within 0.1 eV of the edge.", "Values are capped at 50 mₑ. A heavier mass is only rough, and the interpolation's noise can make it far too light.", "Coordinates of k are in the reciprocal axes of the conventional cell.", "The remaining notes are on the crystal's structure and ground state.", "The gap in r²SCAN is typically 20 to 30% too narrow, by our tests."], "values": {"electron_mass_mₑ": 0.54, "electron_masses_by_direction_mₑ": {"at 16° from [1−11]": 0.52, "at 27° from [110]": 0.54, "at 13° from [1−1−1]": 0.56}, "electron_density_of_states_mass_mₑ": 0.53, "effective_density_of_conduction_states_at_300_K_per_cm3": 9.8e+18, "conduction_bottom_at": "Γ", "distance_to_the_next_conduction_band_eV": 1.36, "hole_mass_mₑ": 9.5, "hole_masses_by_direction_mₑ": {"along a": 3.7, "at 13° from [011]": 32, "at 21° from [01−1]": "over 50"}, "hole_density_of_states_mass_mₑ": 9.1, "effective_density_of_valence_states_at_300_K_per_cm3": 6.9e+20, "valence_top_at": "zone-boundary point k = (0, 0.5, 0.5)", "distance_to_the_next_valence_band_eV": 0.0}, "structure": {"cell": {"a": 5.524, "b": 7.889, "c": 9.917, "alpha": 75.34, "beta": 76.34, "gamma": 87.4}, "sites": [["Cs", "2i", 0.1919, 0.2514, 0.0885], ["Li", "2i", 0.3537, 0.1123, 0.7092], ["N", "2i", 0.1352, 0.605, 0.3489], ["N", "2i", 0.1507, 0.8444, 0.5512], ["H", "2i", 0.0224, 0.4655, 0.6391], ["H", "2i", 0.1099, 0.7731, 0.4857], ["H", "2i", 0.1926, 0.9708, 0.4945], ["H", "2i", 0.2827, 0.5244, 0.3606], ["S", "2i", 0.1976, 0.7429, 0.1882], ["S", "2i", 0.3941, 0.7595, 0.6127], ["O", "2i", 0.0237, 0.1481, 0.8138], ["O", "2i", 0.2439, 0.6482, 0.0764], ["O", "2i", 0.3234, 0.5784, 0.6866], ["O", "2i", 0.3858, 0.2271, 0.507], ["O", "2i", 0.4173, 0.8417, 0.1849], ["O", "2i", 0.4265, 0.867, 0.708]], "relaxed_in": "r²SCAN", "starting_structure": "a measured one from the Crystallography Open Database"}, "ground_state": {"method": "r²SCAN", "program": "dft", "energy_above_hull_meV_per_atom": 73, "magnetic_order": "none"}, "notes_on_the_results": {"notes": ["Holes, whose edge lies at the zone-boundary point k = (0, 0.5, 0.5): 3.72 mₑ along a, 31.8 at 13° from [011] and 63 at 21° from [01−1], with a harmonic mean of 9.48. Their density-of-states mass, with all bands and valleys, is 9.08 mₑ. At the edge's own wavevector, the next band lies 0.14 eV lower. Among the states within 0.1 eV of the edge, that vertical distance falls to zero."]}, "run_times": {"this_property": ["r²SCAN single point with band energies, 5 runs (32 atoms, 24 k-points): from 21 s (bands at 262 k-points) to 27 s (bands at 320 k-points) on 16 vCPUs (AMD EPYC), summing to 2.0 min.", "BoltzTraP2, band interpolation and Boltzmann transport (32 atoms, 9 bands, 608 irreducible k-points): 7 s on 4 vCPUs (AMD EPYC).", "Together these used 33 vCPU-minutes."]}}